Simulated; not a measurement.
{"formula": "Zn(OH)2", "space_group": "P2_12_12_1", "property": "dielectric response", "method": {"name": "r²SCAN perturbation theory, at 0 K", "program": "dft"}, "notes": ["Harmonic stretches of bonds to H lie several per cent above the real ones.", "Any group that turns in the real crystal, and would add to the static permittivity, is held here in one orientation.", "The indices and the reflectance, at normal incidence, hold well below the gap and above the vibrations, and the polarisability is by Clausius and Mossotti's relation. A single permittivity is a mean over directions, and the single index and the reflectance follow from the mean electronic permittivity. The principal indices are listed lowest first, and the birefringence is their spread.", "Tensors have x along a and y in the plane of a and b, and a Born tensor is that of the atom at its site's listed position, with a row for each direction of the field. An element's sites are numbered in the structure's order.", "The listed frequencies are harmonic, at Γ and transverse, with each degenerate set given once. Stability away from Γ wasn't calculated.", "The static permittivity is for a cell that keeps its shape, so it leaves out any part from a piezoelectric strain.", "The remaining notes are on the crystal's structure and ground state.", "The gap in r²SCAN is typically 20 to 30% too narrow, by our tests."], "values": {"static_permittivity": 5.15, "electronic_permittivity": 2.59, "ionic_permittivity": 2.56, "refractive_index": 1.61, "principal_refractive_indices": [1.609, 1.61, 1.611], "birefringence": 0.002, "reflectance_below_the_gap": 0.055, "electronic_polarisability_Å3_per_formula_unit": 4.3, "static_permittivity_tensor": [[5.52, 0, 0], [0, 4.69, 0], [0, 0, 5.24]], "electronic_permittivity_tensor": [[2.6, 0, 0], [0, 2.59, 0], [0, 0, 2.59]], "born_charges_e": [{"site": "Zn", "mean": 1.93, "tensor": [[1.93, 0.07, 0.06], [-0.11, 1.93, -0.08], [0, -0.14, 1.93]]}, {"site": "O1", "mean": -1.51, "tensor": [[-1.64, -0.04, -0.09], [-0.03, -1.41, 0.16], [-0.19, 0.18, -1.49]]}, {"site": "O2", "mean": -1.52, "tensor": [[-1.52, 0.03, -0.07], [0.12, -1.66, 0.16], [-0.03, 0.16, -1.38]]}, {"site": "H1", "mean": 0.56, "tensor": [[0.92, 0.13, -0.5], [0.02, 0.21, -0.03], [-0.44, -0.08, 0.54]]}, {"site": "H2", "mean": 0.55, "tensor": [[0.32, -0.27, 0.1], [-0.27, 0.92, -0.34], [0.12, -0.4, 0.4]]}], "infrared_active_frequencies_cm-1": [112, 123, 126, 133, 141, 154, 192, 205, 223, 244, 262, 291, 382, 399, 401, 401, 410, 421, 487, 491, 499, 517, 521, 544, 790, 800, 821, 959, 961, 986, 1063, 1086, 1088, 1124, 1172, 1178, 3257, 3294, 3308, 3367, 3379, 3397], "permittivity_that_each_adds": [0.01, 0.05, 0.15, 0.04, 0.0, 0.03, 0.25, 0.45, 0.49, 0.02, 0.0, 0.06, 0.13, 0.02, 0.2, 0.18, 0.0, 0.0, 0.06, 0.04, 0.12, 0.02, 0.0, 0.0, 0.05, 0.0, 0.01, 0.0, 0.0, 0.01, 0.0, 0.02, 0.02, 0.01, 0.01, 0.0, 0.01, 0.01, 0.04, 0.01, 0.0, 0.02], "other_optical_frequencies_cm-1": [66, 90, 151, 153, 253, 384, 411, 475, 483, 829, 966, 1057, 1111, 3255, 3385], "highest_polar_longitudinal_frequency_cm-1": 3444}, "measured": ["Measured: refractive index 1.5777 (at 589 nm, middle principal value).", "Measured: refractive index 1.5705 (at 589 nm, least principal value)."], "structure": {"cell": {"a": 4.921, "b": 5.236, "c": 8.063}, "sites": [["Zn", "4a", 0.0617, 0.1561, 0.1268], ["O", "4a", 0.1349, 0.6107, 0.5821], ["O", "4a", 0.1872, 0.836, 0.2201], ["H", "4a", 0.143, 0.1376, 0.7827], ["H", "4a", 0.1953, 0.4366, 0.6086]], "relaxed_in": "r²SCAN", "starting_structure": "a calculated one from the Materials Project"}, "ground_state": {"method": "r²SCAN", "program": "dft", "energy_above_hull_meV_per_atom": 1, "magnetic_order": "none"}, "notes_on_the_results": {"notes": ["Of the 2.56 that the ions add to the mean permittivity, 0.49 comes from the vibration at 223 cm⁻¹ (kinetic energy 63% O and 32% Zn), 0.45 from that at 205 cm⁻¹ (77% O and 19% Zn) and 0.25 from that at 192 cm⁻¹ (79% O and 17% Zn). The lowest vibration that adds 0.1 or more is at 126 cm⁻¹ (82% Zn and 17% O), and adds 0.15. The polar vibrations' mean frequency, weighted by what each adds and taken over inverse squares, is 233 cm⁻¹. That leaves out those under 126 cm⁻¹, which together add only 0.06.", "The lowest optical vibration's kinetic energy is 68% Zn and 30% O, and the highest one's 94% H."], "on_the_method": {"known_error": "In our tests against measurements, in r²SCAN, electronic permittivities of main-group and closed-shell compounds were typically 4% too high (65 crystals), and static ones under 20 were 4% off (85, mostly measured at room temperature), but no tested crystal was molecular or hydrogen-bonded."}}, "run_times": {"this_property": ["r²SCAN DFPT Γ-point phonons, permittivity and Born charges with their ground state (20 atoms, 48 k-points, further k-points of its own for the field's response): 26 s on 16 vCPUs (AMD EPYC)."]}}